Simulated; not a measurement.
{"material": "amorphous Hf₇₈Ba₂₂ oxide", "nominal_atomic_percent": {"Ba": 7.91, "Hf": 28.06, "O": 64.03}, "how_its_cells_were_made": "The learned potential PET-MAD-S 1.6 cooled 6 melts of about 100 atoms (starting temperature 4400 to 4500 K) at 97 to 99 K/ps, with its pressure corrected to DFT's, to 45% of their starting temperature, and then to 300 K in a few ps. VASP, in r²SCAN+rVV10 without spin, then relaxed each glass's atoms and volume at 0 K. Springs kept the hot anions from pairing. So fast a quench leaves more disorder than a real glass has, and the composition may really crystallise or unmix.", "cell": "Number 6 of 6. One cell's values scatter about the glass's.", "atoms_in_the_cell": {"Ba": 8, "Hf": 28, "O": 64}, "structure": {"method": "A learned potential's quench, last relaxed in r²SCAN+rVV10 by our DFT code.", "cubic_cell_side_angstrom": 11.29, "positions_angstrom": {"Ba": [[1.67, 8.83, 6.7], [7.24, 10.71, 3.19], [5.61, 9.74, 6.49], [7.13, 3.31, 4.85], [10.12, 5.03, 9.74], [7.99, 1.14, 7.68], [3.81, 8.97, 2.79], [3.23, 1.68, 6.14]], "Hf": [[1.2, 8.27, 11.12], [9.11, 5.44, 2.23], [5.25, 3.4, 8.65], [4.04, 1.01, 2.76], [3.93, 4.23, 3.14], [11.22, 0.66, 8.21], [8.84, 10.89, 11.05], [2.4, 5.17, 8.68], [3.8, 5.93, 5.9], [3.0, 2.52, 11.26], [3.46, 5.88, 0.28], [10.98, 3.7, 6.53], [1.32, 6.37, 3.78], [5.13, 8.45, 10.57], [0.7, 0.3, 1.6], [9.46, 9.65, 5.85], [0.76, 3.8, 1.83], [6.54, 4.74, 0.38], [9.49, 8.59, 8.84], [9.08, 2.25, 1.57], [10.65, 8.82, 2.72], [8.04, 7.91, 0.83], [6.84, 6.71, 7.8], [10.36, 1.24, 4.59], [5.78, 0.83, 11.18], [9.87, 6.5, 5.69], [3.05, 11.11, 9.38], [6.78, 6.9, 4.37]], "O": [[8.91, 9.67, 1.5], [3.38, 7.93, 0.31], [0.28, 9.77, 0.91], [3.68, 4.27, 10.12], [2.58, 2.75, 2.15], [7.3, 6.66, 2.38], [3.77, 4.26, 7.38], [0.28, 5.38, 5.44], [4.72, 2.24, 1.01], [10.43, 8.13, 7.0], [6.47, 4.82, 8.03], [2.74, 6.68, 7.47], [7.9, 7.19, 6.1], [5.79, 8.14, 8.73], [10.92, 10.79, 3.37], [5.43, 6.99, 6.26], [0.66, 2.17, 5.53], [11.2, 2.07, 2.6], [9.44, 2.68, 5.69], [1.36, 3.71, 11.25], [0.01, 7.79, 4.47], [10.3, 2.33, 8.2], [8.52, 6.9, 8.82], [2.68, 4.77, 4.59], [4.7, 2.6, 3.92], [4.58, 11.25, 4.36], [8.27, 8.99, 10.41], [5.33, 6.31, 10.76], [10.92, 7.8, 10.03], [9.82, 7.25, 1.69], [6.48, 3.25, 10.36], [7.66, 3.86, 1.87], [8.99, 8.7, 4.16], [2.86, 7.37, 4.79], [8.74, 1.75, 3.38], [7.3, 0.24, 9.92], [11.01, 10.98, 6.44], [8.28, 9.67, 7.43], [8.67, 0.09, 5.32], [4.73, 10.43, 10.36], [10.11, 10.71, 9.36], [5.3, 5.37, 4.28], [1.87, 6.31, 10.33], [1.17, 7.8, 2.18], [7.63, 0.97, 0.95], [2.38, 5.41, 2.05], [5.98, 8.61, 4.12], [10.24, 0.94, 0.46], [5.72, 2.12, 7.27], [0.84, 4.28, 8.13], [9.58, 5.1, 7.05], [1.76, 1.16, 8.53], [8.18, 5.89, 0.14], [8.69, 5.56, 4.23], [2.06, 0.76, 0.03], [10.1, 3.96, 1.0], [4.25, 1.65, 9.77], [4.85, 4.93, 1.5], [11.12, 5.22, 2.9], [1.92, 9.49, 9.73], [2.34, 11.25, 2.69], [6.19, 8.68, 0.88], [5.19, 11.15, 1.6], [3.48, 10.6, 7.54]]}}, "density": {"method": "The volume that VASP's r²SCAN+rVV10 gave after the learned potential's quench.", "known_error": "It was 4% from the measured density (root mean square) in 45 oxide glasses and dense films.", "g_per_cm3": 8.22}, "thermal_conductivity": {"method": "Calculated by the harmonic theory of Allen and Feldman, in r²SCAN+rVV10 without spin, by our plane-wave PAW DFT code. That relaxed the cell's atoms again at its volume, to 0.003 eV/Å, and found its force constants by perturbation theory, at 500 eV and Γ. They were interpolated to 4×4×4 wavevectors, with the long-ranged forces of the Born charges. A mode's diffusivity sums its couplings to the others by the heat flux, and we gave that sum's delta function a Gaussian's standard deviation of 1 meV, which is four spacings of the lower half of the modes. The modes have Bose–Einstein statistics, and the structure is frozen at every temperature. Anharmonicity, the long free paths of sound waves, any electrons' heat and a film's interfaces are left out.", "known_error": "It usually reads low, and it failed its check on films. For about 55 bulk oxide glasses at room temperature, it gave a median 0.8 of the measured value, and 0.65 to 1.1 for eight in ten. About a quarter of those were measured as diffusivities, which we multiplied by our own heat capacities. For 19 oxide and nitride films the median was 0.8 too, but that range was 0.5 to 1.6, and it predicted the changes between one laboratory's films no better than assuming none. In–Zn and In–Ga–Zn oxides read 0.45 to 0.75, and no oxide of Hf or Zr could be checked. Other temperatures are nearly unchecked, and the cold values can be much lower still, as Si₃N₄'s was at 100 K.", "at_300_k_w_per_m_k": 0.667, "along_x_y_and_z_at_300_k_w_per_m_k": [0.658, 0.685, 0.659], "by_temperature_w_per_m_k": {"100 K": 0.36, "150 K": 0.475, "200 K": 0.561, "250 K": 0.623, "300 K": 0.667, "400 K": 0.722, "500 K": 0.751, "600 K": 0.769}}, "dielectric_response": {"method": "Perturbation theory in r²SCAN+rVV10 by our DFT code, on a shifted 2×2×2 mesh, with the ions' part from the harmonic modes at Γ. One soft mode can dominate that part in a cell.", "known_error": "These weren't themselves checked against measurements. In 356 oxide cells both constants were a median 2% above those of a method in VASP, whose static constant erred by about 25% against measured oxides. That one was 1.6 to 1.8 times too high for five of nine films with much La or Zr, and only 0.4 to 0.6 of the four highest measured constants, those of Nb₂O₅, SrTa₂O₆, LaLuO₃ and a bismuth borate.", "electronic_dielectric_constant": 3.96, "static_dielectric_constant": 15.9, "mean_born_charges_e": {"Ba": 2.84, "Hf": 4.69, "O": -2.41}}, "run_times": ["r²SCAN+rVV10 relaxation, perturbation theory with a field and Allen–Feldman sums in our DFT code (100 atoms): 828 s on 16 vCPUs (AMD EPYC)."]}